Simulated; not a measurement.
{"formula": "Rb4LiZn3F12", "space_group": "Im-3m", "property": "magnetic moments under pressure", "method": {"name": "r²SCAN, from cells of slightly less and more volume with the shape and atoms relaxed, at 0 K", "program": "dft", "known_error": "In our tests of r²SCAN on three strongly magnetic metals, the net moment's fall with pressure was within 12% of the measured one in two of them, but three times too small in YFe₂, and in 29 crystals whose d ln m/d ln V was 1 or more, another meta-GGA found no magnetic order in half, and typically differed by a factor of two in the rest."}, "notes": ["The remaining notes are on the crystal's structure and ground state.", "Without a U, r²SCAN can turn an insulating oxide or halide with moments into a metal.", "r²SCAN can give a metal moments that are too large, or that the real one lacks, and can choose the wrong order."], "caution": "The crystal's structure or ground state is in some doubt; see the notes after the results.", "values": {"log_moment_slope_with_log_volume": 0.08, "hydrostatic_bulk_modulus_GPa": 61.3}, "structure": {"cell": {"a": 8.199}, "sites": [["Rb", "8c", 0.25, 0.25, 0.25], ["Li", "2a", 0, 0, 0], ["Zn", "6b", 0, 0.5, 0.5], ["F", "12d", 0.25, 0, 0.5], ["F", "12e", 0.2637, 0, 0]], "relaxed_in": "r²SCAN", "starting_structure": "a calculated one from the Alexandria database"}, "ground_state": {"method": "r²SCAN", "program": "dft", "energy_above_hull_meV_per_atom": 0, "magnetic_order": "ferromagnetic"}, "notes_on_the_results": {"notes": ["With 2% less and more volume (steps of 0.02 in ln V), and the shape and atoms relaxed, in the same magnetic order, the pressure changes by +1.29 and −1.16 GPa, which is a bulk modulus of 61.3 GPa.", "The integral of the spin density's size, which is 0.06 μB per atom, changes by −0.16% when squeezed and by +0.16% when stretched, so d ln m/d ln V is 0.08. The net moment doesn't change.", "The remaining notes are on the crystal's structure and ground state.", "The ground state's Fermi level lies about 0.2 eV below a gap of about 5.8 eV, with 1 hole between them for every 20 atoms. A functional without exact exchange, or a high symmetry, can spread out a carrier that the real crystal traps."]}, "run_times": {"this_property": ["r²SCAN relaxation in a fixed cell, 3 runs (20 atoms, 7×7×7 k-mesh, spin-polarised): from 10 s (2 steps) to 18 s (3 steps) on 16 vCPUs (Intel Xeon), summing to 43 s."]}}